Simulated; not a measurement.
{"formula": "Rb2Sn2(NH3)", "space_group": "P2_1/c", "property": "band gap", "method": {"name": "HSE06, without phonons or spin–orbit coupling, but for the values that name the coupling", "program": "dft", "known_error": "In our tests on 150 semiconductors to which it gave 1 to 4 eV, HSE06 missed the measured gap by 0.3 eV on average, and was up to about 1 eV too narrow in ionic ones."}, "notes": ["The change that spin–orbit coupling makes to the gap is from HSE06 made self-consistent with it.", "Coordinates of k are in the reciprocal axes of the conventional cell."], "structure": {"cell": {"a": 13.245, "b": 9.344, "c": 13.112, "beta": 107.84}, "sites": [["Rb", "4e", 0.0347, 0.1965, 0.491], ["Rb", "4e", 0.0762, 0.5506, 0.3208], ["Rb", "4e", 0.3678, 0.2194, 0.5805], ["Rb", "4e", 0.4135, 0.7104, 0.5634], ["Sn", "4e", 0.1878, 0.5826, 0.8518], ["Sn", "4e", 0.1894, 0.5185, 0.6324], ["Sn", "4e", 0.217, 0.2139, 0.2899], ["Sn", "4e", 0.3855, -0.0004, 0.3149], ["N", "4e", 0.1733, 0.5649, 0.1345], ["N", "4e", 0.4232, 0.5737, 0.3545], ["H", "4e", 0.1945, 0.5659, 0.0655], ["H", "4e", 0.2004, 0.66, 0.1719], ["H", "4e", 0.2144, 0.0164, 0.6814], ["H", "4e", 0.3712, 0.0097, 0.8466], ["H", "4e", 0.3781, 0.6627, 0.3264], ["H", "4e", 0.4632, 0.5533, 0.3003]], "relaxed_in": "r²SCAN+rVV10", "starting_structure": "a calculated one from the Materials Project"}, "values": {"band_gap_eV": 1.71, "gap_type": "indirect, but nearly direct", "valence_top_at": "Γ", "conduction_bottom_at": "zone-boundary point k = (0.5, 0.5, −0.5)", "least_direct_gap_eV": 1.73, "least_direct_gap_at": "zone-boundary point k = (0.5, 0.5, −0.5)", "band_gap_with_spin_orbit_eV": 1.67, "least_direct_gap_with_spin_orbit_eV": 1.69}, "ground_state": {"method": "r²SCAN+rVV10", "program": "dft", "energy_above_hull_meV_per_atom": 0, "band_gap_eV": 1.48, "band_gap_with_spin_orbit_eV": 1.45, "magnetic_order": "none"}, "run_times": {"this_property": ["HSE06 single point with band energies (64 atoms, 4 k-points, bands at 4 k-points): 55 s on 32 vCPUs (AMD EPYC).", "HSE06 single point (64 atoms, 4 k-points): 34 s on 32 vCPUs (AMD EPYC).", "HSE06+SOC single point (64 atoms, 4 k-points): 2.5 min on 32 vCPUs (AMD EPYC).", "Together these used 2.1 vCPU-hours."]}}